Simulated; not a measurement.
{"formula": "Sr2Ti3O8", "space_group": "C2/m", "property": "point defect", "of": {"defect": "N on O's site", "site": ["O", "4i", 0.0947, 0, 0.3994]}, "method": {"name": "HSE06 supercell at one k-point, with the atoms held where r²SCAN left them after a search in PBEsol, and corrected for its size", "program": "VASP 6.6.1, with our DFT code for the band gap and the permittivities, and pydefect 0.10.1 for the correction", "known_error": "Only two deep acceptors' levels were checked, which were 0.06 and 0.13 eV deeper than measured."}, "notes": ["Only the nearest neighbours are listed, so longer bonds may be left out.", "In such a compound of Ti, HSE06's gap may be too wide as well as too narrow, and the levels' depths err with it.", "The remaining notes are on the crystal's structure and ground state.", "In a wide-gap oxide of Ti, V, Nb, Ta, Mo or W, the gap in r²SCAN is typically 0 to 15% below the measured edge of absorption, by our tests."], "caution": "Some of these results are doubtful; see the notes after them.", "structure": {"cell": {"a": 11.724, "b": 6.137, "c": 5.12, "beta": 110.07}, "sites": [["Sr", "4i", 0.2758, 0, 0.832], ["Ti", "2a", 0, 0, 0], ["Ti", "4h", 0, 0.2652, 0.5], ["O", "4i", 0.0947, 0, 0.3994], ["O", "4i", 0.3988, 0, 0.5316], ["O", "8j", 0.0961, 0.2176, 0.8861]], "relaxed_in": "r²SCAN", "starting_structure": "a calculated one, made by putting other elements into a structure from the Materials Project or the Crystallography Open Database and relaxing it with the learned potential PET-OMat"}, "values": {"host_band_gap_eV": 4.49, "stable_charges": null, "transition_levels": [{"charges": "+3/+2", "above_valence_band_eV": 1.63, "below_conduction_band_eV": 2.86}, {"charges": "+2/-1", "above_valence_band_eV": null, "below_conduction_band_eV": null}]}, "ground_state": {"method": "r²SCAN", "program": "our DFT code", "energy_above_hull_meV_per_atom": 46, "magnetic_order": "none"}, "notes_on_the_results": {"notes": ["Charges from +3 to −1 were calculated, in a supercell of 65 atoms whose images lie 9.5 Å apart. There, at one mean-value k-point, away from Γ, VASP relaxed 16 defect structures with PBEsol, and then, with r²SCAN, the best at each charge that the defect held. A relaxation stops, often at its first step in the second functional, once it is predicted to gain under 4 meV more in the first or 8 meV in the second, and that gain is counted. One that runs out of steps may have up to 50 meV left. The size correction (after Kumagai and Oba) uses a static permittivity of 11 to 181 by axis. Of three sites it is on the one that is lowest at a charge of −1, by 0.04 and 0.40 eV in PBEsol. Its other charges were started only there, and on another site its levels may differ.", "VASP then ran HSE06 on five of the defect's structures and on the perfect cell, with the atoms held. Those are the states that were stable in r²SCAN or might become so, and the hybrid hasn't tested any other charge. The valence-band top is the perfect cell's highest level, moved by r²SCAN's step from its k-point to the true top, and the gap of 4.5 eV is HSE06's by our DFT code.", "The study in r²SCAN has these doubts. The closed shell at a charge of +1 came out unstable beside a stable open one, from whose structure it wasn't started. So a lower form or spin of it may have been missed, and its energy and levels aren't settled. The hybrid ran only on its structures, so a level beside a charge of +1 isn't settled here either.", "As the Fermi level rises through the gap, the defect's charge seems to go from +3 to +2, then −1. (+3/+2) lies 1.63 eV above the valence-band top and 2.86 eV below the conduction-band bottom. (+2/−1) isn't settled, and came out 1.91 eV above the valence-band top and 2.58 eV below the conduction-band bottom. It takes more than one electron at once (negative U), and there the charge +1 lies 0.27 eV higher and 0 lies 0.47 eV higher.", "Counting from the valence-band top, the study from r²SCAN's energies, in the same gap, has (+3/+2) at 1.41 eV; (+2/−1) at 1.78 eV. Not all of that study's levels are settled.", "At a charge of −1, it has 3 Ti at 1.93 to 2.00 Å and 1 Sr at 2.53 Å, where O had 3 Ti at 1.96 to 2.13 Å and 1 Sr at 2.49 Å. At a charge of +2, with one unpaired electron and 62% of the atoms' spin on one N, it has 1 O at 1.39 Å and 2 Ti at 2.00 to 2.04 Å, where O had 3 Ti at 1.96 to 2.13 Å and 1 Sr at 2.49 Å (of which 1 Sr is now 3.04 Å away and 1 Ti is now 2.90 Å away), and lies 0.9 Å off the site. At a charge of +3, it has 2 O at 1.46 Å and 2 Ti at 1.94 to 2.18 Å, where O had 3 Ti at 1.96 to 2.13 Å and 1 Sr at 2.49 Å (of which 1 Sr is now 3.24 Å away and 1 Ti is now 2.51 Å away), and lies 1.3 Å off the site."]}, "run_times": {"this_property": ["Our DFT code, r²SCAN single point (13 atoms, 60 k-points): 4 s on 4 vCPUs (AMD EPYC).", "Our DFT code, HSE06 single point with band energies (13 atoms, 30 k-points, bands at 10 k-points): 75 s on 16 vCPUs (AMD EPYC).", "Our DFT code, r²SCAN single point with band energies (13 atoms, 135 k-points, bands at 4 k-points): 9 s on 4 vCPUs (AMD EPYC).", "Our DFT code, r²SCAN DFPT Γ-point phonons, permittivity and Born charges with their ground state (13 atoms, 60 k-points, further k-points of its own for the field's response): 26 s on 16 vCPUs (AMD EPYC).", "Our DFT code, r²SCAN DFPT Γ-point phonons with their ground state (13 atoms, 216 k-points): 36 s on 16 vCPUs (AMD EPYC).", "pydefect, finite-size charge corrections, 21 runs: 2 to 4 s each on 4 vCPUs, summing to 54 s.", "Its runs, timed or not, include those on the perfect crystal, and the semilocal search for the defect's structures."]}}